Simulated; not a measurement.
{"formula": "C24H24F6PS16", "space_group": "P-1", "property": "orbital make-up of the electronic states", "method": {"name": "r²SCAN+rVV10, with Löwdin's projections of the states", "program": "our DFT code", "known_error": "In our tests on 61 crystals, our DFT code and VASP agreed within 0.05 eV on a centre and 1 point on a share nine times in ten, but another choice of orbitals often changes a share by 10 to 60% of itself, and typically moves a centre by 0.1 eV, or by 0.3 for an early metal's d and 0.7 for a metal's p."}, "notes": ["Our DFT code projects the states on free atoms' orbitals, made orthogonal by Löwdin's method, and our own script averages over energy, so counts and shares are approximate.", "A shell's centre is the mean energy of the middle 80% of its filled states, over all its element's atoms, and its marks are the means around their 10% and 90% points. Its count includes its share of the bonds, so a formally empty shell has one too.", "What a shell has below the lowest energy that is counted, as in the 2s bands of N, O and F, is left out, so its count can be short.", "Energies are from the Fermi level, and states are counted down to −12 eV. A shell may have gaps between its marks, so its centre is a mean and needn't be a level. Weight in a distant band can pull a mark far out, and the centre too.", "Densities of states are of both spins, and are converged to about 5%, except beside narrow peaks and in dips. Those at the Fermi level are averaged over about 0.1 eV, so beside a steep edge they take in its tail.", "The rest of the states lies in shells that aren't named, such as most elements' outer s, or in no orbital, as between the atoms."], "values": {"filled_shells": {"C 2p": {"electrons_per_atom": 2.6, "centre_eV": -6.45, "lower_mark_eV": -9.3, "upper_mark_eV": -3.4}, "H 1s": {"electrons_per_atom": 0.6, "centre_eV": -6.45, "lower_mark_eV": -9.6, "upper_mark_eV": -4.3}, "P 3p": {"electrons_per_atom": 0.8, "centre_eV": -9.63, "lower_mark_eV": -9.7, "upper_mark_eV": -9.4}, "S 3p": {"electrons_per_atom": 3.7, "centre_eV": -4.84, "lower_mark_eV": -8.6, "upper_mark_eV": -1.7}, "F 2p": {"electrons_per_atom": 5.4, "centre_eV": -6.38, "lower_mark_eV": -9.3, "upper_mark_eV": -4.6}}, "states_at_the_fermi_level_per_eV_per_atom": 0.056, "mean_states_per_eV_per_atom_in_ranges_from_the_fermi_level": {"−1.5 to 0 eV": 0.066, "−0.3 to 0 eV": 0.055, "0 to 0.3 eV": 0.042, "0 to 1.5 eV": 0.023}, "shares_at_the_fermi_level_percent": {"S 3p": 62, "C 2p": 35, "the rest": 3}, "states_at_the_fermi_level_per_eV_per_atom_of_its_element": {"C 2p": 0.057, "H 1s": 0.0, "P 3p": 0.0, "S 3p": 0.15, "F 2p": 0.0}}, "structure": {"cell": {"a": 6.607, "b": 8.974, "c": 15.249, "alpha": 89.97, "beta": 89.24, "gamma": 69.32}, "sites": [["C", "2i", 0.0409, 0.5117, 0.3067], ["C", "2i", 0.0463, 0.4314, 0.1019], ["C", "2i", 0.076, 0.4039, 0.8613], ["C", "2i", 0.12, 0.5494, 0.6868], ["C", "2i", 0.1344, 0.3294, 0.4425], ["C", "2i", 0.2341, 0.2393, 0.5125], ["C", "2i", 0.3104, 0.3741, 0.8343], ["C", "2i", 0.2954, 0.0924, 0.2301], ["C", "2i", 0.3249, 0.0531, 0.6472], ["C", "2i", 0.4505, 0.3778, 0.912], ["C", "2i", 0.4836, 0.9253, 0.8074], ["C", "2i", 0.4905, 0.1091, 0.639], ["H", "2i", -0.0414, 0.4021, 0.0485], ["H", "2i", 0.0661, 0.3418, 0.1522], ["H", "2i", 0.0805, 0.3112, 0.9089], ["H", "2i", 0.2057, 0.4236, 0.0776], ["H", "2i", 0.1848, 0.0963, 0.1769], ["H", "2i", 0.2304, 0.2004, 0.2695], ["H", "2i", 0.3769, 0.2589, 0.8016], ["H", "2i", 0.4474, 0.2868, 0.9592], ["H", "2i", 0.4161, 0.0306, 0.8489], ["H", "2i", 0.3817, 0.6499, 0.1087], ["H", "2i", 0.3928, 0.4943, 0.9439], ["H", "2i", 0.4954, 0.822, 0.8478], ["P", "1a", 0, 0, 0], ["S", "2i", 0.0699, 0.6443, 0.2286], ["S", "2i", 0.1077, 0.6766, 0.5983], ["S", "2i", 0.123, 0.1167, 0.5682], ["S", "2i", 0.245, 0.4502, 0.3849], ["S", "2i", 0.2885, 0.9229, 0.7253], ["S", "2i", 0.2867, 0.9252, 0.2943], ["S", "2i", 0.3389, 0.5199, 0.7555], ["S", "2i", 0.4819, 0.2359, 0.551], ["F", "2i", 0.0616, 0.9099, 0.0934], ["F", "2i", 0.1639, 0.844, 0.9502], ["F", "2i", 0.1948, 0.069, 0.0105]], "relaxed_in": "r²SCAN+rVV10", "starting_structure": "a measured one from the Crystallography Open Database"}, "ground_state": {"method": "r²SCAN+rVV10", "program": "our DFT code", "energy_above_hull_meV_per_atom": 147, "magnetic_order": "none"}, "notes_on_the_results": {"notes": ["Within 1.5 eV of the Fermi level the density of states, per eV and atom and averaged over about 0.1 eV, is highest (0.19) at −1.15 eV. It stays above half of that from −1.23 to −0.98 eV. Unaveraged, it is under 0.002, as in a gap or a very light band, from about +0.38 to +1.23 eV.", "The remaining notes are on the crystal's structure and ground state.", "Its volume ends 7% smaller than in the measured structure from which it began. The calculation leaves out thermal and zero-point expansion.", "The ground state's Fermi level lies about 1.2 eV above a gap of about 0.5 eV, with 7 electrons between them for every 71 atoms, and about 0.4 eV below a gap of about 0.9 eV, with 1 hole between them for every 71 atoms."]}, "run_times": {"this_property": ["Our DFT code, r²SCAN+rVV10 single point with density of states (71 atoms, 90 k-points, 440-point k-mesh for the density of states): 11 min on 16 vCPUs (Intel Xeon)."]}}